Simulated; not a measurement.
{"material": "amorphous Si₅₁Sr₃₀Zr₁₉ oxynitride with 19% N", "nominal_atomic_percent": {"N": 11.56, "O": 49.27, "Si": 19.98, "Sr": 11.75, "Zr": 7.44}, "how_its_cells_were_made": "The learned potential PET-MAD-S 1.6 cooled 6 melts of about 102 atoms (starting temperature 3800 to 4400 K) at 83 to 97 K/ps, with its pressure corrected to DFT's, to 45% of their starting temperature, and then to 300 K in a few ps. VASP, in r²SCAN+rVV10 without spin, then relaxed each glass's atoms and volume at 0 K. Springs kept the hot anions from pairing. So fast a quench leaves more disorder than a real glass has, and the composition may really crystallise or unmix.", "cell": "Number 2 of 6. One cell's values scatter about the glass's.", "atoms_in_the_cell": {"N": 12, "O": 50, "Si": 21, "Sr": 12, "Zr": 7}, "structure": {"method": "A learned potential's quench, last relaxed in r²SCAN+rVV10 by our DFT code.", "cubic_cell_side_angstrom": 11.392, "positions_angstrom": {"N": [[1.69, 3.39, 4.82], [5.91, 0.14, 0.47], [8.88, 1.67, 2.64], [3.62, 10.19, 4.68], [1.4, 7.16, 1.1], [4.6, 3.84, 2.23], [11.28, 6.65, 7.76], [11.23, 7.67, 10.18], [1.58, 1.53, 8.42], [9.19, 8.53, 8.12], [3.42, 1.52, 3.63], [8.64, 0.45, 0.54]], "O": [[1.71, 0.83, 5.77], [6.98, 5.77, 0.93], [10.92, 4.9, 5.85], [11.0, 11.33, 7.25], [10.91, 6.0, 2.61], [6.79, 9.85, 2.64], [1.84, 10.74, 2.67], [2.64, 7.68, 7.84], [5.13, 4.97, 10.43], [10.42, 3.15, 4.11], [7.28, 10.33, 9.86], [3.98, 6.35, 0.88], [5.97, 6.49, 6.53], [8.74, 5.99, 6.75], [4.22, 7.66, 5.02], [5.55, 8.74, 0.66], [2.39, 8.65, 10.36], [6.51, 9.08, 7.6], [1.62, 4.41, 7.9], [6.76, 2.69, 1.34], [4.17, 5.08, 5.11], [7.39, 1.59, 10.0], [1.65, 8.24, 4.63], [11.16, 5.24, 0.08], [2.63, 6.14, 3.2], [9.1, 3.28, 0.31], [11.07, 0.36, 1.79], [1.73, 0.61, 0.22], [4.64, 7.59, 9.49], [7.66, 0.03, 7.43], [3.8, 2.32, 0.25], [2.47, 6.04, 9.97], [9.34, 10.31, 3.02], [8.8, 7.95, 2.16], [4.4, 10.97, 2.21], [10.12, 4.47, 8.55], [1.4, 3.62, 10.26], [3.88, 2.43, 6.21], [11.17, 2.4, 6.55], [6.23, 6.15, 3.83], [7.33, 6.69, 9.75], [1.68, 4.4, 1.6], [6.82, 3.29, 7.71], [5.18, 11.17, 8.26], [8.42, 1.79, 5.35], [8.29, 8.58, 4.62], [7.92, 3.9, 3.69], [0.56, 9.59, 0.69], [3.42, 8.44, 2.57], [3.59, 3.2, 9.26]], "Si": [[5.22, 6.35, 5.09], [0.7, 1.07, 7.08], [0.57, 5.65, 1.45], [7.3, 0.25, 10.85], [10.58, 7.9, 8.65], [8.16, 9.09, 3.1], [9.45, 0.21, 2.02], [2.03, 3.07, 8.77], [8.3, 2.13, 1.08], [8.87, 2.59, 4.05], [2.72, 1.99, 5.2], [3.16, 8.66, 4.21], [1.04, 8.28, 11.21], [10.18, 5.46, 7.23], [6.68, 10.54, 8.35], [3.27, 11.21, 3.44], [0.08, 3.41, 5.32], [1.07, 11.05, 1.27], [3.04, 7.48, 9.37], [5.68, 10.16, 1.44], [2.94, 7.06, 1.89]], "Sr": [[11.38, 8.51, 2.98], [3.54, 0.62, 9.9], [6.09, 1.52, 6.29], [4.78, 4.4, 7.54], [8.87, 6.14, 4.25], [4.16, 9.35, 6.97], [9.25, 10.25, 6.17], [0.09, 2.6, 0.58], [7.28, 3.94, 9.99], [8.98, 2.03, 7.85], [9.13, 6.65, 0.25], [1.84, 6.25, 6.06]], "Zr": [[6.44, 4.62, 2.42], [3.03, 4.24, 3.43], [0.52, 5.4, 9.49], [3.47, 4.28, 11.17], [5.68, 6.94, 11.1], [4.87, 1.72, 1.71], [7.52, 7.35, 7.85]]}}, "density": {"method": "The volume that VASP's r²SCAN+rVV10 gave after the learned potential's quench.", "known_error": "It was 4% from the measured density (root mean square) in 45 oxide glasses and dense films.", "g_per_cm3": 3.65}, "thermal_conductivity": {"method": "Calculated by the harmonic theory of Allen and Feldman, in r²SCAN+rVV10 without spin, by our plane-wave PAW DFT code. That relaxed the cell's atoms again at its volume, to 0.003 eV/Å, and found its force constants by perturbation theory, at 500 eV and Γ. They were interpolated to 4×4×4 wavevectors, with the long-ranged forces of the Born charges. A mode's diffusivity sums its couplings to the others by the heat flux, and we gave that sum's delta function a Gaussian's standard deviation of 1.2 meV, which is four spacings of the lower half of the modes. The modes have Bose–Einstein statistics, and the structure is frozen at every temperature. Anharmonicity, the long free paths of sound waves, any electrons' heat and a film's interfaces are left out.", "known_error": "It usually reads low, and it failed its check on films. For about 55 bulk oxide glasses at room temperature, it gave a median 0.8 of the measured value, and 0.65 to 1.1 for eight in ten. About a quarter of those were measured as diffusivities, which we multiplied by our own heat capacities. For 19 oxide and nitride films the median was 0.8 too, but that range was 0.5 to 1.6, and it predicted the changes between one laboratory's films no better than assuming none. In–Zn and In–Ga–Zn oxides read 0.45 to 0.75, and no oxide of Hf or Zr could be checked. Other temperatures are nearly unchecked, and the cold values can be much lower still, as Si₃N₄'s was at 100 K.", "at_300_k_w_per_m_k": 0.666, "along_x_y_and_z_at_300_k_w_per_m_k": [0.706, 0.667, 0.624], "by_temperature_w_per_m_k": {"100 K": 0.373, "150 K": 0.492, "200 K": 0.57, "250 K": 0.625, "300 K": 0.666, "400 K": 0.72, "500 K": 0.753, "600 K": 0.774}}, "dielectric_response": {"method": "Perturbation theory in r²SCAN+rVV10 by our DFT code, on a shifted 2×2×2 mesh, with the ions' part from the harmonic modes at Γ. One soft mode can dominate that part in a cell.", "known_error": "These weren't themselves checked against measurements. In 356 oxide cells both constants were a median 2% above those of a method in VASP, whose static constant erred by about 25% against measured oxides. That one was 1.6 to 1.8 times too high for five of nine films with much La or Zr, and only 0.4 to 0.6 of the four highest measured constants, those of Nb₂O₅, SrTa₂O₆, LaLuO₃ and a bismuth borate.", "electronic_dielectric_constant": 3.16, "static_dielectric_constant": 9.7, "mean_born_charges_e": {"N": -2.27, "O": -1.99, "Si": 3.14, "Sr": 2.49, "Zr": 4.42}}, "run_times": ["r²SCAN+rVV10 relaxation, perturbation theory with a field and Allen–Feldman sums in our DFT code (102 atoms): 554 s on 16 vCPUs (AMD EPYC)."]}